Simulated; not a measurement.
{"formula": "Sc2GeO5", "space_group": "C2/c", "property": "Seebeck coefficient against doping and temperature", "of": {"carriers": "electrons"}, "method": {"name": "Boltzmann equation at a constant relaxation time, on r²SCAN's bands with spin–orbit coupling", "program": "The DFT code and BoltzTraP2 26.3.1", "known_error": "In our only tests with gaps over 1 eV in r²SCAN, on three oxides and TiCoSb, whose gaps reach 2.2 eV, it fell short of all 14 measured coefficients, typically by a third. Our checks add no k-points between the lines that a note describes, so a value can occasionally be off by several times what they show, above all where many bands cross near an edge, as in a supercell."}, "notes": ["Each mass is that of one parabolic band with as many electrons and the same conductivity or Seebeck coefficient.", "The values without an axis are for grains of all orientations side by side. In so low a symmetry the axes are the conductivity's principal ones, which are found anew at each doping and temperature.", "While one sign of carrier conducts, the coefficient depends on how the relaxation time changes with energy, and not on its length. The second set of values has scattering in proportion to the density of states, which in doped crystals missed measurements by more, nearly always falling short, and sometimes had the wrong sign.", "Doping only moves the Fermi level in the static crystal's bands, which is crude at 10²¹ per cm³. Phonon drag and polarons are left out, and whether the crystal can be so doped or so heated isn't calculated.", "The remaining notes are on the crystal's structure and ground state.", "A crystal with this formula and space group has been made, but this one began from another, predicted structure, and needn't have the same arrangement of atoms.", "The gap in r²SCAN is typically 20 to 30% too narrow, by our tests."], "caution": "Some of these results are doubtful; see the notes after them.", "values": {"net_doping_per_cm3": [1e+18, 1e+19, 1e+20, 1e+21], "seebeck_coefficient_microvolt_per_K": {"300 K": [-542, -350, -195, -97], "600 K": [-714, -516, -324, -153], "900 K": [-776, -577, -380, -191]}, "seebeck_coefficient_with_scattering_by_density_of_states_microvolt_per_K": {"300 K": [-450, -256, -80, 67], "600 K": [-594, -396, -200, -17], "900 K": [-664, -465, -267, -75]}, "seebeck_coefficient_by_axis_microvolt_per_K": {"best conducting": {"300 K": [-528, -335, -178, -102], "600 K": [-722, -525, -330, -148], "900 K": [-769, -571, -373, -179]}, "second": {"300 K": [-568, -376, -222, -100], "600 K": [-712, -514, -322, -160], "900 K": [-780, -582, -385, -198]}, "third": {"300 K": [-528, -335, -177, -74], "600 K": [-701, -504, -311, -150], "900 K": [-780, -582, -386, -205]}}, "conductivity_over_relaxation_time_1e18_per_ohm_m_s": {"300 K": [0.018, 0.18, 1.3, 6.4], "600 K": [0.0067, 0.066, 0.63, 4.6], "900 K": [0.0042, 0.042, 0.41, 3.5]}, "conductivity_over_relaxation_time_by_axis_1e18_per_ohm_m_s": {"best conducting": {"300 K": [0.023, 0.22, 1.6, 9.3], "600 K": [0.0085, 0.085, 0.81, 6.3], "900 K": [0.0054, 0.053, 0.53, 4.5]}, "second": {"300 K": [0.02, 0.19, 1.6, 6.7], "600 K": [0.0077, 0.076, 0.72, 5.3], "900 K": [0.0049, 0.048, 0.47, 4.1]}, "third": {"300 K": [0.012, 0.12, 0.84, 3.1], "600 K": [0.0039, 0.038, 0.36, 2.4], "900 K": [0.0024, 0.024, 0.23, 1.9]}}, "fermi_level_above_the_conduction_band_bottom_eV": {"300 K": [-0.09, -0.03, 0.03, 0.11], "600 K": [-0.3, -0.18, -0.06, 0.07], "900 K": [-0.53, -0.35, -0.17, 0.02]}, "conductivity_mass_in_electron_masses": {"300 K": [1.5, 1.6, 2.1, 4.4], "600 K": [4.2, 4.2, 4.5, 6.1], "900 K": [6.7, 6.7, 6.9, 8.1]}, "seebeck_mass_in_electron_masses": {"300 K": [1.5, 1.5, 2.0, 3.5], "600 K": [2.8, 2.8, 2.9, 3.1], "900 K": [3.0, 3.0, 3.0, 3.0]}, "highest_power_factor_over_relaxation_time_1e10_W_per_m_K2_s": {"300 K": 6.6, "600 K": 11, "900 K": 13}, "doping_at_that_power_factor_per_cm3": {"300 K": 5e+20, "600 K": 7e+20, "900 K": 1e+21}, "seebeck_coefficient_at_that_power_factor_microvolt_per_K": {"300 K": -129, "600 K": -174, "900 K": -191}, "gap_of_these_bands_eV": 5.04}, "structure": {"cell": {"a": 13.959, "b": 6.533, "c": 10.139, "beta": 120.41}, "sites": [["Sc", "8f", 0.0476, 0.2521, -0.0041], ["Sc", "8f", 0.1384, 0.3808, 0.3477], ["Ge", "8f", 0.1824, 0.1022, 0.8117], ["O", "8f", 0.0108, 0.4025, 0.3894], ["O", "8f", 0.0748, 0.0344, 0.6302], ["O", "8f", 0.131, 0.3058, 0.8701], ["O", "8f", 0.1981, 0.3346, 0.1933], ["O", "8f", 0.2028, 0.0902, 0.4412]], "relaxed_in": "r²SCAN", "starting_structure": "a calculated one from the Alexandria database"}, "ground_state": {"method": "r²SCAN", "program": "dft", "energy_above_hull_meV_per_atom": 44, "magnetic_order": "none"}, "notes_on_the_results": {"notes": ["The bands have a gap of 5.04 eV, against a gap of 5.04 eV without spin–orbit coupling.", "Within 0.3 eV of their bottom, the conduction bands have minima at Γ (one valley), at the zone-boundary point k = (0.5, 0.5, 0) (one valley, 0.10 eV higher), at a point near k = (0.01, 0.46, −0.5) (2 valleys, 0.17 eV higher) and at a point near k = (0.1, 0.15, −0.18) (2 valleys, 0.29 eV higher). Here k is in the reciprocal axes of the conventional cell. Valleys with a barrier of under 15 meV between them count as one. Where two bands cross, the interpolation can make the crossing look like a valley.", "The sums count the calculated bands' states within 1.2 eV of the band edges, with BoltzTraP2's limit on the Fermi function's argument (fd._FD_XMAX) set to 60. For the second set, our script finds the mean squared velocity at each energy in bins of 0.005 meV, on up to eight randomly shifted k-meshes.", "BoltzTraP2 interpolated the bands from 179 k-points that symmetry leaves distinct, and misses further points near the edges by about 2 meV. The crystal's lattice planes lie up to 8.7 Å apart, so each k-point near a band edge was put on a line of 12 across the zone, at right angles to those planes. As a check, the sums were repeated with lines of half as many, and with a Fourier series that is smoother from one line to the next, each time with other random shifts. That changes the given tables of Seebeck coefficients and conductivities by 3% or less, with a coefficient's size taken as at least 86 μV/K and at most 500.", "The highest power factor is sought among the dopings of 10¹⁷ to 10²¹ per cm³ that give the coefficient the carriers' own sign, and leave the Fermi level within 0.5 eV of the gap. At 900 K it is still rising at one of those limits.", "The remaining notes are on the crystal's structure and ground state.", "The crystal lies 44 meV per atom above another structure of this formula, one from the Materials Project in space group C2/c too but with its atoms arranged differently."]}, "run_times": {"this_property": ["r²SCAN+SOC single point with band energies, 2 runs (32 atoms, 30 k-points): 61 s (bands at 34 k-points) and 75 s (bands at 46 k-points) on 16 vCPUs (Intel Xeon).", "r²SCAN+SOC single point with band energies (32 atoms, 30 k-points, bands at 141 k-points): 8.6 min on 16 vCPUs (Intel Xeon).", "BoltzTraP2, band interpolation and Boltzmann transport, 3 runs (32 atoms, 40 bands): from 38 s to 63 s (both of those: 179 irreducible k-points) on 4 vCPUs (AMD EPYC), summing to 2.5 min.", "BoltzTraP2, band interpolation and search for valleys (32 atoms, 40 bands, 44 irreducible k-points): 3 s on 4 vCPUs (AMD EPYC).", "Together these used 3.1 vCPU-hours."]}}